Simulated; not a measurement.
{"material": "amorphous Ta₅₂Al₄₈ oxide", "family": "optical oxide films and glasses", "design": {"base": "Ta", "second": "Al", "second_percent": 48, "third": null, "third_percent": 0, "fourth": null, "fourth_percent": 0}, "nominal_atomic_percent": {"Al": 15.89, "O": 66.89, "Ta": 17.22}, "method": "One cell of this glass, which learned potentials quenched from the melt and DFT then relaxed. One cell's values scatter about the glass's. Springs kept the hot anions from pairing. So fast a quench leaves more disorder than a real glass has, and the composition may really crystallise or unmix. VASP then calculated the cells in r²SCAN+rVV10 at one k-point, without spin. A cell counts as relaxed if no force is over 0.15 eV/Å. A learned potential proposes how the ions follow a strain or a field, and directions in which it slides are pinned. That can leave one cell's modulus a fifth too high. The moduli are Voigt's averages, an upper bound. Neighbours are counted within 1.32 times the cation's usual distance to its three nearest anions, and their means are over the cations. The mean bond length averages each kind of bond's median. The formation energy is from the elements' crystals and molecules, whose runs had their own cutoff and k-meshes, with no correction. The electrons' responses are plain r²SCAN's. The spectrum is of independent electrons on a finer mesh, with the empty bands raised by HSE06's shift. Tauc's line is fitted where α is 30,000 to 200,000 per cm, and no gap is given where it ends well below the cells' lowest transitions. The index is at 633 nm, from ε∞ in a finite field, with that spectrum's dispersion.", "check_against_measurements": {"summary": "Against measurements on dense films and bulk glasses of oxides and oxynitrides, this method's mean error, and its root-mean-square error in a change, were: density 1% low and 5% (45 cases); Young's modulus 18% low and 21% (29 cases); index 1% high and 3% (34 cases); dielectric constant κ 3% low and 37% (76 cases); Tauc gap 13% low and 23% (31 cases, and 1 with no value). Over amorphous materials of all sorts, they were 1% high and 2% for 50 bond lengths, and 1% high and 13% for 53 coordination numbers. No formation energy or thermal conductivity was compared.", "properties": {"density": {"bar": "met", "least_change_taken_as_resolved": "12%"}, "Young's modulus": {"bar": "missed, with an error in a change of 21% (23% among films), against a bar of 11% and 64% for predicting no change", "least_change_taken_as_resolved": "26%"}, "refractive index": {"bar": "missed, with an error in a change of 4.1% among films, against a bar of 3.5% and 19% for predicting no change", "least_change_taken_as_resolved": "7%"}, "dielectric constant κ": {"bar": "missed, with an error in a change of 37% (45% among films), against a bar of 15% and 90% for predicting no change", "least_change_taken_as_resolved": "57%"}, "Tauc gap": {"bar": "missed, with an error in a change of 23%, against a bar of 9% and 39% for predicting no change", "least_change_taken_as_resolved": "26%"}, "mean bond length": {"bar": "missed, with an error in a change of 2.7% among films, against a bar of 2% and 22% for predicting no change", "least_change_taken_as_resolved": "4%"}, "mean coordination number": {"bar": "missed, with an error in a change of 13% (15% among films), against a bar of 10% and 69% for predicting no change", "least_change_taken_as_resolved": "17%"}}}, "atoms_in_the_cell": {"Al": 16, "O": 69, "Ta": 18}, "density_g_per_cm3": 5.87, "youngs_modulus_gpa": 109.89, "mean_coordination": 5.118, "mean_bond_length_angstrom": 1.902, "formation_energy_ev_per_atom": -3.092, "static_dielectric_constant": 11.105, "refractive_index": 1.891, "tauc_gap_ev": 4.847, "bulk_modulus_gpa": 79.253, "shear_modulus_gpa": 43.301, "electronic_dielectric_constant": 3.463, "hse06_gap_between_levels_at_gamma_ev": 4.761, "failures": [], "structure_from_the_learned_potential": {"cubic_cell_side_angstrom": 11.114, "positions_angstrom": {"Al": [[0.086, 1.005, 0.408], [6.147, 7.073, 1.785], [8.684, 3.156, 9.659], [6.124, 2.893, 6.472], [9.528, 5.37, 5.526], [8.816, 2.026, 2.843], [3.654, 2.313, 8.092], [2.6, 5.26, 8.678], [5.373, 2.71, 3.573], [7.219, 4.151, 1.856], [1.779, 1.792, 5.827], [10.329, 3.576, 1.191], [5.833, 1.565, 1.02], [0.112, 7.927, 4.72], [3.193, 7.168, 3.198], [3.352, 10.559, 7.124]], "O": [[7.032, 1.75, 2.643], [4.72, 9.595, 6.755], [11.066, 2.744, 10.723], [6.092, 4.311, 3.206], [0.499, 7.723, 9.034], [9.09, 0.6, 7.138], [1.242, 2.182, 4.222], [7.157, 10.198, 5.774], [3.088, 3.737, 1.319], [3.53, 8.853, 2.968], [1.044, 4.435, 8.566], [6.852, 10.631, 8.557], [5.287, 4.376, 5.858], [5.106, 5.083, 10.885], [8.863, 3.756, 2.415], [7.865, 5.413, 5.075], [1.564, 7.279, 4.018], [10.08, 1.753, 1.638], [6.005, 1.797, 5.036], [2.358, 2.302, 9.36], [1.836, 1.365, 0.892], [2.879, 0.514, 5.915], [3.658, 3.209, 3.994], [10.391, 6.335, 4.257], [3.956, 4.099, 8.838], [2.891, 5.778, 7.019], [10.819, 8.242, 6.354], [4.069, 6.151, 4.441], [2.877, 3.038, 6.615], [3.99, 10.782, 0.735], [9.222, 6.875, 9.809], [6.57, 3.119, 0.541], [5.814, 8.462, 9.068], [8.854, 1.471, 4.561], [0.434, 1.889, 7.025], [4.558, 1.674, 2.308], [2.441, 9.814, 10.329], [7.175, 3.871, 9.173], [0.733, 3.709, 2.308], [2.517, 0.414, 3.136], [3.61, 0.46, 8.588], [5.415, 2.363, 7.965], [6.485, 7.226, 3.474], [6.3, 8.457, 0.795], [4.443, 6.639, 1.816], [1.937, 9.627, 7.567], [7.351, 5.851, 1.181], [1.66, 4.775, 4.575], [8.292, 8.552, 7.658], [6.154, 7.26, 6.289], [10.753, 10.437, 0.92], [2.564, 5.988, 10.266], [10.682, 9.127, 3.565], [9.141, 4.273, 10.989], [8.33, 10.554, 2.931], [10.226, 3.785, 5.38], [8.755, 1.36, 9.869], [2.116, 6.172, 2.017], [9.171, 7.876, 1.409], [6.462, 0.125, 0.285], [10.612, 5.605, 1.415], [8.402, 9.646, 10.407], [9.668, 6.008, 7.142], [10.286, 9.836, 8.648], [0.775, 0.455, 9.836], [7.832, 3.068, 6.588], [4.621, 1.907, 10.641], [5.649, 10.599, 3.501], [9.783, 3.115, 8.273]], "Ta": [[3.982, 10.582, 2.582], [9.495, 2.355, 6.345], [2.364, 2.35, 2.739], [8.704, 10.95, 8.795], [6.341, 8.904, 7.297], [9.115, 6.222, 0.372], [1.021, 9.524, 9.109], [9.671, 9.542, 2.108], [0.696, 5.514, 3.121], [6.581, 9.625, 10.505], [6.171, 6.029, 4.85], [9.935, 7.657, 7.922], [2.887, 0.593, 10.466], [7.141, 0.216, 4.363], [3.459, 5.401, 0.665], [5.511, 3.505, 9.876], [0.543, 2.724, 8.878], [3.289, 4.708, 5.565]]}}, "structure_relaxed_by_dft": {"cubic_cell_side_angstrom": 11.068, "positions_angstrom": {"Al": [[0.092, 0.996, 0.382], [6.135, 7.06, 1.804], [8.677, 3.113, 9.624], [6.116, 2.888, 6.465], [9.488, 5.332, 5.511], [8.774, 1.989, 2.833], [3.648, 2.352, 8.085], [2.568, 5.259, 8.648], [5.352, 2.694, 3.572], [7.199, 4.15, 1.878], [1.801, 1.753, 5.776], [10.292, 3.555, 1.2], [5.808, 1.586, 1.032], [0.081, 7.93, 4.678], [3.175, 7.129, 3.186], [3.332, 10.529, 7.037]], "O": [[6.971, 1.785, 2.658], [4.66, 9.492, 6.754], [10.999, 2.718, 10.676], [6.047, 4.312, 3.208], [0.552, 7.657, 8.925], [9.08, 0.543, 7.101], [1.22, 2.163, 4.198], [7.089, 10.134, 5.787], [3.106, 3.723, 1.3], [3.486, 8.811, 2.932], [1.046, 4.387, 8.524], [6.744, 10.605, 8.554], [5.263, 4.351, 5.858], [5.115, 5.121, 10.82], [8.835, 3.727, 2.428], [7.841, 5.322, 5.033], [1.536, 7.253, 3.996], [10.048, 1.72, 1.642], [5.973, 1.787, 5.043], [2.379, 2.33, 9.377], [1.84, 1.359, 0.851], [2.922, 0.483, 5.763], [3.638, 3.191, 3.993], [10.329, 6.324, 4.258], [3.943, 4.113, 8.803], [2.855, 5.772, 6.994], [10.726, 8.258, 6.305], [4.051, 6.131, 4.436], [2.861, 3.001, 6.594], [4.035, 10.72, 0.696], [9.196, 6.855, 9.758], [6.543, 3.14, 0.55], [5.777, 8.382, 9.081], [8.818, 1.449, 4.552], [0.463, 1.82, 6.983], [4.515, 1.668, 2.306], [2.474, 9.776, 10.245], [7.188, 3.879, 9.138], [0.747, 3.682, 2.288], [2.446, 0.39, 3.046], [3.57, 0.498, 8.486], [5.408, 2.37, 7.963], [6.485, 7.21, 3.487], [6.245, 8.474, 0.86], [4.44, 6.61, 1.832], [1.883, 9.638, 7.455], [7.32, 5.837, 1.197], [1.633, 4.744, 4.565], [8.263, 8.639, 7.704], [6.175, 7.182, 6.311], [10.728, 10.377, 0.843], [2.542, 6.006, 10.222], [10.63, 9.108, 3.491], [9.093, 4.234, 10.962], [8.284, 10.553, 2.912], [10.21, 3.761, 5.379], [8.718, 1.316, 9.806], [2.114, 6.141, 2.015], [9.127, 7.841, 1.396], [6.5, 0.179, 0.327], [10.573, 5.569, 1.417], [8.321, 9.584, 10.4], [9.586, 6.001, 7.114], [10.254, 9.758, 8.683], [0.802, 0.475, 9.752], [7.818, 3.021, 6.578], [4.621, 1.902, 10.595], [5.605, 10.557, 3.501], [9.761, 3.076, 8.23]], "Ta": [[3.953, 10.534, 2.554], [9.48, 2.306, 6.313], [2.348, 2.344, 2.711], [8.628, 10.838, 8.743], [6.289, 8.83, 7.305], [9.073, 6.19, 0.365], [1.049, 9.481, 9.043], [9.608, 9.532, 2.043], [0.677, 5.511, 3.113], [6.491, 9.623, 10.499], [6.154, 5.977, 4.834], [9.9, 7.647, 7.896], [2.916, 0.612, 10.402], [7.095, 0.204, 4.377], [3.457, 5.401, 0.653], [5.521, 3.529, 9.835], [0.553, 2.664, 8.831], [3.256, 4.685, 5.546]]}}, "run_times": ["melt and quench on the learned potential PET-MAD-S 1.6 (with VASP's single points, to correct its pressure), 6 runs (102 to 103 atoms): 5,646 to 7,808 s each on 4 vCPUs (AMD EPYC).", "r²SCAN+rVV10 relaxation in VASP, 6 runs (102 to 103 atoms): 384 to 3,639 s each on 16 vCPUs (AMD EPYC, Intel Xeon).", "r²SCAN response to a field in VASP, 4 runs (102 to 103 atoms): 899 to 1,480 s each on 16 vCPUs (AMD EPYC, Intel Xeon).", "r²SCAN+rVV10 force constants in VASP, 4 runs (102 to 103 atoms): 444 to 668 s each on 16 vCPUs (AMD EPYC, Intel Xeon).", "r²SCAN+rVV10 elastic constants in VASP, 6 runs (102 to 103 atoms): 708 to 1,520 s each on 16 vCPUs (AMD EPYC, Intel Xeon).", "HSE06 levels in VASP, 4 runs (102 to 103 atoms): 190 to 359 s each on 16 vCPUs (Intel Xeon).", "r²SCAN optical spectrum in VASP, 4 runs (102 to 103 atoms): 437 to 1,013 s each on 16 vCPUs (AMD EPYC, Intel Xeon)."]}